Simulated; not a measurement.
{"property": "hyperfine couplings of a paramagnetic defect, as ESR and ENDOR would see them", "host": "rutile GeO₂", "formula": "GeO2", "defect": "Ag on a site of Ge", "symbol": "Ag_Ge", "charge": 0, "spin_S": "1/2", "method": "Every coupling is calculated by DFT, and not measured, in the plane-wave PAW program VASP 6.6.1 (a patched build), with the tensors as in Szász, Hornos, Marsman and Gali (Phys. Rev. B 88, 075202). Each is under its method's name: the screened hybrid HSE06; DD-PBE0, an unscreened hybrid with a share of 1/ε∞ = 0.249 of exact exchange (with ε∞ from r²SCAN in our DFT code); the meta-GGA r²SCAN; or the GGA PBEsol. With less exact exchange a trapped carrier tends to spread further. The cell has 144 sites, on r²SCAN's lattice from our DFT code, with the Γ point alone, a cutoff of 400 eV and the PAW files Ag_sv_GW, Ge_d_GW and O. The starting structure and the spin came from an earlier search over sites, shapes and spins, in r²SCAN and HSE06 in our DFT code. HSE06 relaxed it at that spin, aiming at forces under 0.05 eV/Å. Each method was then made self-consistent at that one structure and spin, from HSE06's orbitals. The contact term includes VASP's perturbative term for the core's polarisation at Ag and O, which VASP finds with a GGA's potential in every method. It leaves out the frozen core's polarisation at Ge. The calculation is scalar-relativistic, with no spin–orbit coupling, and so has no g shift and no orbital term. It has no vibrations either. Nuclear spins, moments and abundances are from EasySpin's table, after Stone (IAEA INDC(NDS)-0658 and 0650).", "lab_check": "For transition-metal guests' own nuclei, the method missed its check against 28 measured couplings: HSE06's median error in a coupling's size was 39%, with 8 within 30%. DD-PBE0's was 39%, r²SCAN's 51% and PBEsol's 48%. Even the 16 d³ and d⁵ ions of V to Fe, which have little orbital moment, were all too small in size in HSE06, by 30 to 57%. The 5 d⁷ and d⁸ ions of Co, Ni and Cu, whose orbital term is left out, were all too large, by 15 to 216%. For nuclei other than transition-metal guests' own, the method passed its check against 73 measured couplings of 45 centres: HSE06's median error in a coupling's size was 7%, with 65 within 30%. DD-PBE0's was 7%, r²SCAN's 10% and PBEsol's 19%. HSE06's median error in 16 measured quadrupole couplings' sizes was 8%, and 58 of 71 centres had the point group of their source's model. Signs weren't checked, and many of the measured values were read from abstracts or from others' tables. Another 8 measured centres have no finished calculation.", "known_error": "In tests in HSE06 on a few centres, the largest coupling of the atom with the most spin changed by up to 7% in a cell twice as large (5 centres, in SiC, AlN, Si₃N₄ and HfO₂), by up to 3% with a higher cutoff and finer grids (9 centres), and by under 1% when relaxed further (10). In the first two of those tests, weaker couplings changed by up to 11% and 6%. All of those were at the Γ point. For five more centres in smaller cells of InGaZnO₄, In₂O₃ and ZnO, three of them at a mean-value point, the higher cutoff and finer grids changed none by over 4%. In narrower gaps the spin reaches further, and the errors are larger: for Se⁺ in Si, in PBEsol, 512 sites on a mesh changed the nearest Si's coupling by about 20%, and a weaker one by over a factor of two. Each PAW file was tested on a few small radicals or free ions, against all-electron X2C in PySCF in the same functional, with the coupling's operator by our own code. Each isotope below has VASP's error in a for the worst test with s-like spin, and for the worst with pure p or d spin, whose a comes from polarisation alone, where there was such a test. Those errors are percentages of the all-electron HSE06 value, and a positive one lies on the side away from zero. With p or d spin, much of r²SCAN's and PBEsol's difference from HSE06 in a is this error in the core's treatment, so b and the atoms' spins compare the functionals more fairly. The field gradients weren't tested in that way. Quadrupole couplings of B, Zn, Ga, Ge and In may be somewhat off. Searching 47 defects again, with three times the random moves, found a state that was over 0.1 eV lower at 5 of their 154 stable charges (3%), all in oxides.", "definitions": "Couplings are for H = S·A·I, with the state's whole spin S, and include the sign of the isotope's magnetic moment. The isotropic part a is the contact term. The axial part b is half of the dipolar principal value of largest size, so an axial tensor has a + 2b along its axis and a − b across it. At g = 2, 28.0 MHz splits a line by 1 mT. Vzz is the electric field gradient's principal value of largest size, and η is |Vxx − Vyy|/|Vzz|. In the methods other than HSE06, b and Vzz are from the principal values whose axes lie nearest to HSE06's. An atom's spin is the net spin, in electrons, of all the space that is nearer to it than to any other atom, so a vacancy's is shared among its neighbours. The parts by angular momentum are those within its PAW sphere, which misses much of a diffuse orbital and can take in some of a neighbour's. Places are in Å from the defect's middle. They and the axes are in the Cartesian frame of the primitive cell below. A small v is a vacancy.", "notes": ["Spin lies in the d shell of Ag. Except in high-spin d⁵ and octahedral d³, the missing orbital term can change its couplings by up to a factor of three, or even their sign."], "structure_in_HSE06": {"in_words": "One Ag lies on a 6-fold site of Ge, with 6 O at 1.96 to 2.05 Å.", "atoms_as_element_x_y_z_spin": ["Ag 0.00 0.00 0.00 0.41", "O -0.87 -0.87 -1.53 0.04", "O 0.87 0.87 1.53 0.04", "O -0.88 -0.88 1.53 0.04", "O 0.88 0.88 -1.53 0.04", "O 1.45 -1.45 0.00 0.18", "O -1.45 1.45 0.00 0.18"]}, "spin_on_all_atoms_by_element": {"HSE06": {"Ag": 0.41, "Ge": 0.01, "O": 0.58}, "DD-PBE0": {"Ag": 0.41, "Ge": 0.01, "O": 0.58}, "r²SCAN": {"Ag": 0.41, "Ge": 0.01, "O": 0.58}, "PBEsol": {"Ag": 0.38, "Ge": 0.02, "O": 0.6}}, "isotopes": {"¹⁰⁷Ag": {"I": "1/2", "γ/2π_MHz/T": -1.731, "natural_abundance_percent": 51.839, "tests_on_radicals": {"with pure d spin": {"all_electron_a_in_HSE06_MHz": 108, "VASP's_error_percent": {"HSE06": 2}}, "with s-like spin": {"all_electron_a_in_HSE06_MHz": -1759, "VASP's_error_percent": {"HSE06": 1, "r²SCAN": 1, "PBEsol": 0}}, "VASP's_error_in_b_in_HSE06_percent": 1}}, "¹⁷O": {"I": "5/2", "γ/2π_MHz/T": -5.774, "Q_barn": -0.0256, "natural_abundance_percent": 0.038, "tests_on_radicals": {"with s-like spin": {"all_electron_a_in_HSE06_MHz": -275, "VASP's_error_percent": {"HSE06": 3, "r²SCAN": 15, "PBEsol": 6}}, "with pure p spin": {"all_electron_a_in_HSE06_MHz": -58.8, "VASP's_error_percent": {"HSE06": 5, "r²SCAN": 69, "PBEsol": 19}}, "VASP's_error_in_b_in_HSE06_percent": 2}}, "⁷³Ge": {"I": "9/2", "γ/2π_MHz/T": -1.49, "Q_barn": -0.19, "natural_abundance_percent": 7.73, "tests_on_radicals": {"with s-like spin": {"all_electron_a_in_HSE06_MHz": -209, "VASP's_error_percent": {"HSE06": -3, "r²SCAN": -4, "PBEsol": 0}}, "with pure p spin": {"all_electron_a_in_HSE06_MHz": -60.2, "VASP's_error_percent": {"HSE06": -12, "r²SCAN": -18, "PBEsol": 1}}, "VASP's_error_in_b_in_HSE06_percent": -1}}}, "about_the_shells": "No symmetry was imposed on the runs. The approximate point group has those of the crystal's operations that keep the nearby atoms within 0.07 Å (0.2 Å in a flexible network, if its bonds match), and the main spins and their couplings within 15%, in HSE06 or on a mesh if one was run. Spins and tensors are averaged over it, since the supercell and its k-point often have less symmetry than the defect. Where they split like nuclei by more than that, the group found is too low. A shell is the nuclei of one element that lie about as far from the defect's middle and whose principal values match within about 5% of the largest, by symmetry or by chance. Its values are their mean, and its place, neighbours and axis are those of one of them. Only the defect's own atoms, those with the most spin and the most strongly coupled are given, and none that lies nearly as close to the defect's image in the next cell. The values are for one frozen structure, whose spin can be gathered on fewer atoms than ESR finds. A real centre that hops or tunnels between like distortions shows their average, and one on another of the host's sites may differ.", "approximate_point_group": "D2h", "shells": [{"nucleus": "¹⁰⁷Ag", "count": 1, "role": "the defect's own and the one with the most spin in HSE06", "place_Å": "0.00 0.00 0.00", "neighbours": "6 O at 1.96 to 2.05 Å", "spin_on_each_atom": {"HSE06": 0.411, "DD-PBE0": 0.412, "r²SCAN": 0.408, "PBEsol": 0.379}, "spin_in_its_sphere_in_HSE06": {"s": -0.003, "p": -0.006, "d": 0.426, "f": -0.001}, "isotropic_a_MHz": {"HSE06": 79.2, "DD-PBE0": 79.6, "r²SCAN": 69.8, "PBEsol": 36.0}, "core's_part_of_a_in_HSE06_MHz": 18.7, "axial_b_MHz": {"HSE06": -29.3, "DD-PBE0": -29.4, "r²SCAN": -26.8, "PBEsol": -26.6}, "principal_values_in_HSE06_MHz": [118, 99.4, 20.5], "axis_of_b_in_HSE06": "0.71 -0.71 0.00"}, {"nucleus": "¹⁷O", "count": 2, "place_Å": "-1.45 1.45 0.00", "from_the_nearest_atom_with_the_most_spin_Å": 2.05, "neighbours": "2 Ge at 1.82 Å and 1 Ag at 2.05 Å", "spin_on_each_atom": {"HSE06": 0.176, "DD-PBE0": 0.176, "r²SCAN": 0.173, "PBEsol": 0.168}, "spin_in_its_sphere_in_HSE06": {"s": 0.014, "p": 0.153}, "isotropic_a_MHz": {"HSE06": -115, "DD-PBE0": -115, "r²SCAN": -119, "PBEsol": -105}, "core's_part_of_a_in_HSE06_MHz": 23.9, "axial_b_MHz": {"HSE06": -30.0, "DD-PBE0": -30.0, "r²SCAN": -29.1, "PBEsol": -26.9}, "principal_values_in_HSE06_MHz": [-175, -85.3, -84.5], "axis_of_b_in_HSE06": "0.71 -0.71 0.00", "quadrupole_coupling_eQVzz/h_MHz": {"HSE06": 8.56, "DD-PBE0": 8.55, "r²SCAN": 8.34, "PBEsol": 8.33}, "η_in_HSE06": 0.0}, {"nucleus": "¹⁷O", "count": 4, "place_Å": "-0.88 -0.88 1.53", "from_the_nearest_atom_with_the_most_spin_Å": 1.97, "neighbours": "2 Ge at 1.86 to 1.90 Å and 1 Ag at 1.97 Å", "spin_on_each_atom": {"HSE06": 0.038, "DD-PBE0": 0.038, "r²SCAN": 0.037, "PBEsol": 0.038}, "spin_in_its_sphere_in_HSE06": {"s": 0.003, "p": 0.033}, "isotropic_a_MHz": {"HSE06": -18.8, "DD-PBE0": -18.8, "r²SCAN": -21.4, "PBEsol": -16.3}, "core's_part_of_a_in_HSE06_MHz": 5.41, "axial_b_MHz": {"HSE06": -7.27, "DD-PBE0": -7.26, "r²SCAN": -7.05, "PBEsol": -6.91}, "principal_values_in_HSE06_MHz": [-33.3, -11.6, -11.4], "axis_of_b_in_HSE06": "-0.38 -0.38 0.84", "quadrupole_coupling_eQVzz/h_MHz": {"HSE06": 10.3, "DD-PBE0": 10.3, "r²SCAN": 10.0, "PBEsol": 9.89}, "η_in_HSE06": 0.43}, {"nucleus": "¹⁷O", "count": 2, "place_Å": "-3.10 3.10 0.00", "from_the_nearest_atom_with_the_most_spin_Å": 4.38, "neighbours": "3 Ge at 1.86 to 1.89 Å", "spin_on_each_atom": {"HSE06": 0.022, "DD-PBE0": 0.022, "r²SCAN": 0.024, "PBEsol": 0.026}, "spin_in_its_sphere_in_HSE06": {"s": 0.002, "p": 0.019}, "isotropic_a_MHz": {"HSE06": -13.4, "DD-PBE0": -13.3, "r²SCAN": -17.3, "PBEsol": -18.0}, "core's_part_of_a_in_HSE06_MHz": 3.02, "axial_b_MHz": {"HSE06": -4.04, "DD-PBE0": -4.01, "r²SCAN": -4.4, "PBEsol": -4.49}, "principal_values_in_HSE06_MHz": [-21.5, -9.35, -9.32], "axis_of_b_in_HSE06": "0.71 -0.71 0.00", "quadrupole_coupling_eQVzz/h_MHz": {"HSE06": 7.87, "DD-PBE0": 7.86, "r²SCAN": 7.72, "PBEsol": 7.71}, "η_in_HSE06": 0.1}, {"nucleus": "⁷³Ge", "count": 2, "place_Å": "0.00 0.00 2.92", "from_the_nearest_atom_with_the_most_spin_Å": 2.92, "neighbours": "6 O at 1.86 to 1.92 Å", "spin_on_each_atom": {"HSE06": 0.0, "DD-PBE0": 0.0, "r²SCAN": 0.0, "PBEsol": 0.0}, "spin_in_its_sphere_in_HSE06": {"s": -0.001, "p": -0.001, "d": 0.001}, "isotropic_a_MHz": {"HSE06": 2.17, "DD-PBE0": 2.15, "r²SCAN": 2.24, "PBEsol": 1.81}, "axial_b_MHz": {"HSE06": -0.06, "DD-PBE0": -0.06, "r²SCAN": -0.06, "PBEsol": -0.06}, "principal_values_in_HSE06_MHz": [2.23, 2.23, 2.06], "axis_of_b_in_HSE06": "0.00 0.00 1.00", "quadrupole_coupling_eQVzz/h_MHz": {"HSE06": -21.9, "DD-PBE0": -21.9, "r²SCAN": -20.6, "PBEsol": -20.0}, "η_in_HSE06": 0.8}, {"nucleus": "⁷³Ge", "count": 4, "place_Å": "2.24 -2.23 1.45", "from_the_nearest_atom_with_the_most_spin_Å": 3.48, "neighbours": "6 O at 1.82 to 1.92 Å", "spin_on_each_atom": {"HSE06": 0.002, "DD-PBE0": 0.002, "r²SCAN": 0.002, "PBEsol": 0.003}, "spin_in_its_sphere_in_HSE06": {"p": 0.001, "d": 0.002}, "isotropic_a_MHz": {"HSE06": 0.55, "DD-PBE0": 0.54, "r²SCAN": -1.51, "PBEsol": -4.73}, "axial_b_MHz": {"HSE06": -0.39, "DD-PBE0": -0.39, "r²SCAN": -0.38, "PBEsol": -0.42}, "principal_values_in_HSE06_MHz": [0.96, 0.91, -0.22], "axis_of_b_in_HSE06": "0.37 -0.37 0.85", "quadrupole_coupling_eQVzz/h_MHz": {"HSE06": 29.0, "DD-PBE0": 29.0, "r²SCAN": 27.5, "PBEsol": 26.8}, "η_in_HSE06": 0.41}], "agreement_between_methods": {"about": "Each is against HSE06. The overlap is 1 − Σ|s − s′|/Σ(|s| + |s′|) over all atoms, and is 1 where their spins are the same. The counts and the mean are over the shells above that have a principal value of 5 MHz or more in HSE06, and the mean is of the changes' sizes, in the principal value whose axis lies nearest to that of HSE06's largest. DD-PBE0 has nearly HSE06's share of exact exchange in this host, so their agreement is little test.", "DD-PBE0": {"overlap_of_the_atoms'_spins": 1.0, "shells_with_the_same_sign_of_a": "4 of 4", "same_strongest_shell": true, "mean_change_in_the_largest_principal_value_percent": 0}, "r²SCAN": {"overlap_of_the_atoms'_spins": 0.99, "shells_with_the_same_sign_of_a": "4 of 4", "same_strongest_shell": true, "mean_change_in_the_largest_principal_value_percent": 10}, "PBEsol": {"overlap_of_the_atoms'_spins": 0.95, "shells_with_the_same_sign_of_a": "4 of 4", "same_strongest_shell": true, "mean_change_in_the_largest_principal_value_percent": 21}}, "host_crystal": {"space_group": "P4_2/mnm", "primitive_cell_Å": ["0.0000 0.0000 2.8701", "4.4116 0.0000 0.0000", "0.0000 4.4116 0.0000"], "supercell_matrix": [[3, 0, 2], [-3, 2, 0], [-3, 0, 2]], "nearest_image_Å": 12.3}, "run_times": ["a rough start in PBEsol or PBEsol+U, an HSE06 relaxation, and the couplings in HSE06 and then in the three other methods, in VASP (144 atoms): 6,460 s on 16 vCPUs (AMD EPYC)."]}